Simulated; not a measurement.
{"series": "Al0.75Sc0.25N with n Mg on cation sites and n Si on cation sites, in a cell of 48 formula units, stress-free", "what_changes": "the number n", "about": "These values are gathered from the members' own records, and the series may have further members that aren't given here. A pair of members is compared in the methods that have both. The methods disagree on it if two put it in opposite orders, each by more than any stated margin, and it's otherwise too close to tell if one is within that margin. Signs are counted likewise. A percentage is null where the mean size is within the margin. Agreement between methods doesn't show that they're right.", "quantities": [{"quantity": "the rock salt phase's energy over the wurtzite phase's, in meV per formula unit", "methods_and_checks": ["DFT, from structures that the learned potential PET-MAD proposed. Each semilocal functional has its own relaxations, and any other method is a single point on those of r²SCAN+rVV10. Rock salt's cations are always quasi-random. The nearest checks against measurements follow, for r²SCAN+rVV10. The dopant's share past which rock salt is lower than wurtzite, against where it first appears in films: 33% off on 4 values (mark 25%). This missed our marks. It's 49% against 35 to 40% in AlScN, 37% against 58% in ZnMgO, and 19% against 30% in AlCrN."], "members": [{"member": "n = 0 (Al36Sc12N48)", "r²SCAN+rVV10": 157.7, "r²SCAN": 202.4, "PBEsol": 74.5, "LDA": 53.4, "HSE06": 160.3}, {"member": "n = 1 (Al34Sc12SiMgN48)", "r²SCAN+rVV10": 162.6, "r²SCAN": 207.3, "PBEsol": 79.3, "LDA": 57.6, "HSE06": 166.1}, {"member": "n = 2 (Al32Sc12Si2Mg2N48)", "r²SCAN+rVV10": 172.0, "r²SCAN": 216.7, "PBEsol": 87.9, "LDA": 65.7, "HSE06": 176.4}, {"member": "n = 4 (Al28Sc12Si4Mg4N48)", "r²SCAN+rVV10": 195.3, "r²SCAN": 239.7, "PBEsol": 109.9, "LDA": 87.1, "HSE06": 201.3}], "agreement": {"margin": 2.0, "all methods": {"on_each_member's_sign": {"agree": 4, "disagree": 0}, "on_each_pair's_order": {"agree": 6, "disagree": 0}}, "r²SCAN against r²SCAN+rVV10": {"on_each_member's_sign": {"agree": 4, "disagree": 0}, "on_each_pair's_order": {"agree": 6, "disagree": 0}, "mean_difference": 44.6, "mean_absolute_difference_as_percent_of_the_mean_size": 26.0, "mean_absolute_difference_in_changes_between_members_as_percent_of_their_mean_size": 0.7}, "PBEsol against r²SCAN+rVV10": {"on_each_member's_sign": {"agree": 4, "disagree": 0}, "on_each_pair's_order": {"agree": 6, "disagree": 0}, "mean_difference": -84.0, "mean_absolute_difference_as_percent_of_the_mean_size": 48.9, "mean_absolute_difference_in_changes_between_members_as_percent_of_their_mean_size": 6.1}, "LDA against r²SCAN+rVV10": {"on_each_member's_sign": {"agree": 4, "disagree": 0}, "on_each_pair's_order": {"agree": 6, "disagree": 0}, "mean_difference": -106.0, "mean_absolute_difference_as_percent_of_the_mean_size": 61.6, "mean_absolute_difference_in_changes_between_members_as_percent_of_their_mean_size": 10.6}, "HSE06 against r²SCAN+rVV10": {"on_each_member's_sign": {"agree": 4, "disagree": 0}, "on_each_pair's_order": {"agree": 6, "disagree": 0}, "mean_difference": 4.13, "mean_absolute_difference_as_percent_of_the_mean_size": 2.4, "mean_absolute_difference_in_changes_between_members_as_percent_of_their_mean_size": 9.1}}}, {"quantity": "the wurtzite phase's gap, in eV", "methods_and_checks": ["DFT, from structures that the learned potential PET-MAD proposed. Each semilocal functional has its own relaxations, and any other method is a single point on those of r²SCAN+rVV10. The gap counts a defect's level. The nearest checks against measurements follow. The HSE06 gap, against AlScN, AlBN, AlYN and ZnMgO films: 12% off on 13 values (mark 10%); the changes are 39% off; 7 of 8 go the right way. This missed our marks."], "members": [{"member": "n = 0 (Al36Sc12N48)", "r²SCAN+rVV10": 3.93, "r²SCAN": 3.97, "PBEsol": 3.43, "LDA": 3.4, "HSE06": 4.81}, {"member": "n = 1 (Al34Sc12SiMgN48)", "r²SCAN+rVV10": 3.89, "r²SCAN": 3.92, "PBEsol": 3.41, "LDA": 3.38, "HSE06": 4.77}, {"member": "n = 2 (Al32Sc12Si2Mg2N48)", "r²SCAN+rVV10": 3.53, "r²SCAN": 3.55, "PBEsol": 3.08, "LDA": 3.07, "HSE06": 4.42}, {"member": "n = 4 (Al28Sc12Si4Mg4N48)", "r²SCAN+rVV10": 3.06, "r²SCAN": 3.07, "PBEsol": 2.66, "LDA": 2.64, "HSE06": 3.99}], "agreement": {"margin": 0.03, "all methods": {"on_each_member's_sign": {"agree": 4, "disagree": 0}, "on_each_pair's_order": {"agree": 5, "disagree": 0, "too_close_to_tell": 1}}, "r²SCAN against r²SCAN+rVV10": {"on_each_member's_sign": {"agree": 4, "disagree": 0}, "on_each_pair's_order": {"agree": 6, "disagree": 0}, "mean_difference": 0.025, "mean_absolute_difference_as_percent_of_the_mean_size": 0.7, "mean_absolute_difference_in_changes_between_members_as_percent_of_their_mean_size": 3.4}, "PBEsol against r²SCAN+rVV10": {"on_each_member's_sign": {"agree": 4, "disagree": 0}, "on_each_pair's_order": {"agree": 5, "disagree": 0, "too_close_to_tell": 1}, "mean_difference": -0.457, "mean_absolute_difference_as_percent_of_the_mean_size": 12.7, "mean_absolute_difference_in_changes_between_members_as_percent_of_their_mean_size": 11.1}, "LDA against r²SCAN+rVV10": {"on_each_member's_sign": {"agree": 4, "disagree": 0}, "on_each_pair's_order": {"agree": 5, "disagree": 0, "too_close_to_tell": 1}, "mean_difference": -0.48, "mean_absolute_difference_as_percent_of_the_mean_size": 13.3, "mean_absolute_difference_in_changes_between_members_as_percent_of_their_mean_size": 12.8}, "HSE06 against r²SCAN+rVV10": {"on_each_member's_sign": {"agree": 4, "disagree": 0}, "on_each_pair's_order": {"agree": 6, "disagree": 0}, "mean_difference": 0.895, "mean_absolute_difference_as_percent_of_the_mean_size": 24.8, "mean_absolute_difference_in_changes_between_members_as_percent_of_their_mean_size": 5.4}}}, {"quantity": "the barrier to uniform reversal by the layered hexagonal structure, in meV per formula unit", "methods_and_checks": ["DFT, from structures that the learned potential PET-MAD proposed. Each semilocal functional has its own relaxations, and any other method is a single point on those of r²SCAN+rVV10. A barrier is its top over the starting state, so it leaves out the larger climb from any lower structure on the way. Barriers have no measured values. The nearest checks against measurements follow, for r²SCAN+rVV10. The steepest slope of a uniform reversal's energy against its polarisation, in stress-free cells, against alloy films' coercive fields: 4.0 times as large on 9 values (mark 50%). This missed our marks. In clamped AlScN it's 6 times. Films switch by nuclei and moving walls. That slope's relative changes, against those of coercive fields: the changes are 39% off; 12 of 14 go the right way. This met our marks."], "members": [{"member": "n = 0 (Al36Sc12N48)", "r²SCAN+rVV10": 117.4, "r²SCAN": 126.8, "PBEsol": 85.4, "LDA": 79.8, "HSE06": 115.3}, {"member": "n = 1 (Al34Sc12SiMgN48)", "r²SCAN+rVV10": 121.6, "r²SCAN": 131.0, "PBEsol": 89.2, "LDA": 83.4, "HSE06": 119.9}, {"member": "n = 2 (Al32Sc12Si2Mg2N48)", "r²SCAN+rVV10": 122.7, "r²SCAN": 132.1, "PBEsol": 90.2, "LDA": 84.2, "HSE06": 121.1}, {"member": "n = 4 (Al28Sc12Si4Mg4N48)", "r²SCAN+rVV10": 128.4, "r²SCAN": 137.8, "PBEsol": 94.9, "LDA": 88.3, "HSE06": 127.1}], "agreement": {"margin": 2.0, "all methods": {"on_each_member's_sign": {"agree": 4, "disagree": 0}, "on_each_pair's_order": {"agree": 5, "disagree": 0, "too_close_to_tell": 1}}, "r²SCAN against r²SCAN+rVV10": {"on_each_member's_sign": {"agree": 4, "disagree": 0}, "on_each_pair's_order": {"agree": 5, "disagree": 0, "too_close_to_tell": 1}, "mean_difference": 9.4, "mean_absolute_difference_as_percent_of_the_mean_size": 7.7, "mean_absolute_difference_in_changes_between_members_as_percent_of_their_mean_size": 0.0}, "PBEsol against r²SCAN+rVV10": {"on_each_member's_sign": {"agree": 4, "disagree": 0}, "on_each_pair's_order": {"agree": 5, "disagree": 0, "too_close_to_tell": 1}, "mean_difference": -32.6, "mean_absolute_difference_as_percent_of_the_mean_size": 26.6, "mean_absolute_difference_in_changes_between_members_as_percent_of_their_mean_size": 13.5}, "LDA against r²SCAN+rVV10": {"on_each_member's_sign": {"agree": 4, "disagree": 0}, "on_each_pair's_order": {"agree": 5, "disagree": 0, "too_close_to_tell": 1}, "mean_difference": -38.6, "mean_absolute_difference_as_percent_of_the_mean_size": 31.5, "mean_absolute_difference_in_changes_between_members_as_percent_of_their_mean_size": 22.9}, "HSE06 against r²SCAN+rVV10": {"on_each_member's_sign": {"agree": 4, "disagree": 0}, "on_each_pair's_order": {"agree": 5, "disagree": 0, "too_close_to_tell": 1}, "mean_difference": -1.68, "mean_absolute_difference_as_percent_of_the_mean_size": 1.4, "mean_absolute_difference_in_changes_between_members_as_percent_of_their_mean_size": 7.3}}}, {"quantity": "the barrier on the lowest free path found, in meV per formula unit", "methods_and_checks": ["DFT, from structures that the learned potential PET-MAD proposed. Each semilocal functional has its own relaxations, and any other method is a single point on those of r²SCAN+rVV10. A barrier is its top over the starting state, so it leaves out the larger climb from any lower structure on the way. On a free path the rows of atoms needn't reverse in step, so its barrier depends on the cell's size. The main method is r²SCAN+rVV10. The other methods have only the saddle that is highest in the main one. Barriers have no measured values. The nearest checks against measurements follow, for r²SCAN+rVV10. The steepest slope of a uniform reversal's energy against its polarisation, in stress-free cells, against alloy films' coercive fields: 4.0 times as large on 9 values (mark 50%). This missed our marks. In clamped AlScN it's 6 times. Films switch by nuclei and moving walls. That slope's relative changes, against those of coercive fields: the changes are 39% off; 12 of 14 go the right way. This met our marks."], "members": [{"member": "n = 0 (Al36Sc12N48)", "r²SCAN+rVV10": 75.2, "r²SCAN": 73.2, "PBEsol": 71.4, "LDA": 73.4, "HSE06": 72.3}, {"member": "n = 1 (Al34Sc12SiMgN48)", "r²SCAN+rVV10": 75.4, "r²SCAN": 72.6, "PBEsol": 71.5, "LDA": 74.0, "HSE06": 71.7}, {"member": "n = 2 (Al32Sc12Si2Mg2N48)", "r²SCAN+rVV10": 77.1, "r²SCAN": 75.2, "PBEsol": 71.7, "LDA": 73.5, "HSE06": 73.9}, {"member": "n = 4 (Al28Sc12Si4Mg4N48)", "r²SCAN+rVV10": 68.2, "r²SCAN": 67.6, "PBEsol": 61.4, "LDA": 61.2, "HSE06": 65.8}], "agreement": {"margin": 2.0, "all methods": {"on_each_member's_sign": {"agree": 4, "disagree": 0}, "on_each_pair's_order": {"agree": 3, "disagree": 0, "too_close_to_tell": 3}}, "r²SCAN against r²SCAN+rVV10": {"on_each_member's_sign": {"agree": 4, "disagree": 0}, "on_each_pair's_order": {"agree": 3, "disagree": 0, "too_close_to_tell": 3}, "mean_difference": -1.83, "mean_absolute_difference_as_percent_of_the_mean_size": 2.5, "mean_absolute_difference_in_changes_between_members_as_percent_of_their_mean_size": 24.9}, "PBEsol against r²SCAN+rVV10": {"on_each_member's_sign": {"agree": 4, "disagree": 0}, "on_each_pair's_order": {"agree": 3, "disagree": 0, "too_close_to_tell": 3}, "mean_difference": -4.97, "mean_absolute_difference_as_percent_of_the_mean_size": 6.7, "mean_absolute_difference_in_changes_between_members_as_percent_of_their_mean_size": 39.0}, "LDA against r²SCAN+rVV10": {"on_each_member's_sign": {"agree": 4, "disagree": 0}, "on_each_pair's_order": {"agree": 3, "disagree": 0, "too_close_to_tell": 3}, "mean_difference": -3.45, "mean_absolute_difference_as_percent_of_the_mean_size": 4.7, "mean_absolute_difference_in_changes_between_members_as_percent_of_their_mean_size": 69.1}, "HSE06 against r²SCAN+rVV10": {"on_each_member's_sign": {"agree": 4, "disagree": 0}, "on_each_pair's_order": {"agree": 3, "disagree": 0, "too_close_to_tell": 3}, "mean_difference": -3.05, "mean_absolute_difference_as_percent_of_the_mean_size": 4.1, "mean_absolute_difference_in_changes_between_members_as_percent_of_their_mean_size": 15.6}}}, {"quantity": "the polarisation that reverses by the layered hexagonal structure, in μC/cm²", "methods_and_checks": ["DFT, from structures that the learned potential PET-MAD proposed. Each semilocal functional has its own relaxations, and any other method is a single point on those of r²SCAN+rVV10. The nearest checks against measurements follow, for r²SCAN+rVV10. The polarisation, against the remanent one of AlScN, AlBN, AlYN, AlGdN, GaScN and ZnMgO films: 7% off on 15 values (mark 10%); the changes are 37% off; 6 of 6 go the right way. This met our marks."], "members": [{"member": "n = 0 (Al36Sc12N48)", "r²SCAN+rVV10": 116.9, "r²SCAN": 117.3, "PBEsol": 115.6, "LDA": 116.6}, {"member": "n = 1 (Al34Sc12SiMgN48)", "r²SCAN+rVV10": 117.6, "r²SCAN": 117.9, "PBEsol": 116.4, "LDA": 117.4}, {"member": "n = 2 (Al32Sc12Si2Mg2N48)", "r²SCAN+rVV10": 116.3, "r²SCAN": 116.7, "PBEsol": 115.0, "LDA": 116.0}, {"member": "n = 4 (Al28Sc12Si4Mg4N48)", "r²SCAN+rVV10": 114.9, "r²SCAN": 115.4, "PBEsol": 113.7, "LDA": 114.4}], "agreement": {"margin": 0.3, "all methods": {"on_each_member's_sign": {"agree": 4, "disagree": 0}, "on_each_pair's_order": {"agree": 6, "disagree": 0}}, "r²SCAN against r²SCAN+rVV10": {"on_each_member's_sign": {"agree": 4, "disagree": 0}, "on_each_pair's_order": {"agree": 6, "disagree": 0}, "mean_difference": 0.4, "mean_absolute_difference_as_percent_of_the_mean_size": 0.3, "mean_absolute_difference_in_changes_between_members_as_percent_of_their_mean_size": 6.9}, "PBEsol against r²SCAN+rVV10": {"on_each_member's_sign": {"agree": 4, "disagree": 0}, "on_each_pair's_order": {"agree": 6, "disagree": 0}, "mean_difference": -1.25, "mean_absolute_difference_as_percent_of_the_mean_size": 1.1, "mean_absolute_difference_in_changes_between_members_as_percent_of_their_mean_size": 4.6}, "LDA against r²SCAN+rVV10": {"on_each_member's_sign": {"agree": 4, "disagree": 0}, "on_each_pair's_order": {"agree": 6, "disagree": 0}, "mean_difference": -0.325, "mean_absolute_difference_as_percent_of_the_mean_size": 0.3, "mean_absolute_difference_in_changes_between_members_as_percent_of_their_mean_size": 10.3}}}]}